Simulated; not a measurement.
{"formula": "W5N6", "space_group": "P6_3/mcm", "property": "orbital make-up of the electronic states", "method": {"name": "r²SCAN, with Löwdin's projections of the states", "program": "our DFT code", "known_error": "In our tests on 61 crystals, our DFT code and VASP agreed within 0.05 eV on a centre and 1 point on a share nine times in ten, but another choice of orbitals often changes a share by 10 to 60% of itself, and typically moves a centre by 0.1 eV, or by 0.3 for an early metal's d and 0.7 for a metal's p."}, "notes": ["Our DFT code projects the states on free atoms' orbitals, made orthogonal by Löwdin's method, and our own script averages over energy, so counts and shares are approximate.", "A shell's centre is the mean energy of the middle 80% of its filled states, over all its element's atoms, and its marks are the means around their 10% and 90% points. Its count includes its share of the bonds, so a formally empty shell has one too.", "What a shell has below the lowest energy that is counted, as in the 2s bands of N, O and F, is left out, so its count can be short.", "Energies are from the Fermi level, and states are counted down to −12 eV. A shell may have gaps between its marks, so its centre is a mean and needn't be a level. Weight in a distant band can pull a mark far out, and the centre too.", "Densities of states are of both spins, and are converged to about 5%, except beside narrow peaks and in dips. Those at the Fermi level are averaged over about 0.1 eV, so beside a steep edge they take in its tail.", "The rest of the states lies in shells that aren't named, such as most elements' outer s, or in no orbital, as between the atoms. Most metals' empty p shells aren't projected on, so their neighbours' counts and shares take in part of that weight.", "These states are calculated without spin–orbit coupling, which would split W 5d."], "values": {"filled_shells": {"W 5d": {"electrons_per_atom": 4.1, "centre_eV": -4.64, "lower_mark_eV": -8.5, "upper_mark_eV": -1.3}, "N 2p": {"electrons_per_atom": 4.1, "centre_eV": -6.02, "lower_mark_eV": -8.6, "upper_mark_eV": -3.3}}, "states_at_the_fermi_level_per_eV_per_atom": 0.07, "mean_states_per_eV_per_atom_in_ranges_from_the_fermi_level": {"−1.5 to 0 eV": 0.27, "−0.3 to 0 eV": 0.086, "0 to 0.3 eV": 0.058, "0 to 1.5 eV": 0.32}, "shares_at_the_fermi_level_percent": {"W 5d": 80, "N 2p": 17, "the rest": 3}, "states_at_the_fermi_level_per_eV_per_atom_of_its_element": {"W 5d": 0.12, "N 2p": 0.022}}, "structure": {"cell": {"a": 4.876, "c": 11.231}, "sites": [["W", "2a", 0, 0, 0.25], ["W", "4c", "1/3", "2/3", 0.25], ["W", "4d", "1/3", "2/3", 0], ["N", "12k", 0.3331, 0, 0.1311]], "relaxed_in": "r²SCAN", "starting_structure": "a calculated one from the Open Quantum Materials Database"}, "ground_state": {"method": "r²SCAN", "program": "our DFT code", "energy_above_hull_meV_per_atom": 10, "magnetic_order": "none"}, "notes_on_the_results": {"notes": ["Within 1.5 eV of the Fermi level the density of states, per eV and atom and averaged over about 0.1 eV, is highest (0.83) at −1.45 eV. It stays above half of that from −1.68 to −1.12 eV, which reaches beyond those 1.5 eV. Within 1.5 eV of the Fermi level it is lowest (0.052) at +0.10 eV."]}, "run_times": {"this_property": ["Our DFT code, r²SCAN single point with density of states (22 atoms, 324 k-points, 1,536-point k-mesh for the density of states): 34 s on 16 vCPUs (AMD EPYC)."]}}